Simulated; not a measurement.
{"formula": "Li3AmP2", "space_group": "P-3m1", "property": "magnetic ground state among collinear orders", "method": {"name": "r²SCAN", "program": "dft", "known_error": "On compounds of Ce, Yb and the actinides in our tests, it told rightly whether a magnet has a net moment or is an antiferromagnet in 29 of 41, and gave moments to 30 of 43 that have no magnetic order."}, "notes": ["The moments are spins alone, and a site's is that within a sphere whose radius is about 0.4 of its atom's shortest bond.", "The values with spin–orbit coupling rest on a further run, with no atom moved and the spins started along c. All the others leave it out.", "Nearly all the compounds of Am from which the hull is built are copies of like elements' compounds, so a missing competing phase is likelier than usual.", "A partly filled 5f shell has several states in r²SCAN, and a calculation can end in one that is up to 0.1 eV per atom above the lowest, with another gap and another ranking of the magnetic orders. In our tests, r²SCAN's volumes for metals with moments on americium ran from 4 to 15% too large. In our tests against measurement, r²SCAN bound trivalent americium too weakly, by about 0.8 eV for each Am atom, and tetravalent by 0.4. So it can make americium divalent where it really isn't.", "The moments on americium are the spins alone, without the orbital moment. In trivalent americium, the usual kind, the orbital moment cancels the spin, so americium may really have no moment.", "DFT can miss strong correlation in the 5f bands of americium, so the real states at the Fermi level may be quite different.", "r²SCAN can give a metal moments that are too large, or that the real one lacks, and can choose the wrong order."], "caution": "Some of these results are doubtful; see the notes after them.", "values": {"magnetic_order": "antiferromagnetic", "kind_of_order_is_decided_in_this_method": false, "net_moment_μB_per_formula_unit": 0.0, "site_moments_μB": {"Am": [6.1, -6.1], "P": [0.12, -0.12]}, "with_spin_orbit": {"sizes_of_spin_moments_μB": {"Am": 5.85}}, "without_it_on_the_same_k_points": {"sizes_of_spin_moments_μB": {"Am": 6.1}}, "list_of_orders": [{"order": "parallel spins", "energy_meV_per_magnetic_atom": 0}, {"order": "the ground state's order (spins opposed in none of the Am–Am pairs at 4.16 Å, all at 6.68 Å and none at 7.20 Å)", "energy_meV_per_magnetic_atom": 1.9}, {"order": "spins opposed in 1/3 of the Am–Am pairs at 4.16 Å, none at 6.68 Å and 2/3 at 7.20 Å", "energy_meV_per_magnetic_atom": 52}, {"order": "spins opposed in 2/3 of the Am–Am pairs at 4.16 Å, none at 6.68 Å and 2/3 at 7.20 Å", "energy_meV_per_magnetic_atom": 95}]}, "structure": {"cell": {"a": 4.158, "c": 6.681}, "sites": [["Li", "1a", 0, 0, 0], ["Li", "2d", "1/3", "2/3", 0.1439], ["Am", "1b", 0, 0, 0.5], ["P", "2d", "1/3", "2/3", 0.754]], "relaxed_in": "r²SCAN", "starting_structure": "a guess, made by putting other elements into another crystal's structure, with its cell estimated from like compounds, by learned potentials and a fit to DFT's volumes"}, "ground_state": {"method": "r²SCAN", "program": "dft", "energy_above_hull_meV_per_atom": 0}, "notes_on_the_results": {"notes": ["By their coarse meshes of k-points, the list's energies can be several meV off.", "The magnetic order is undecided, since the lowest states are too close to rank with confidence. One of them has a net moment of 6.0 μB per formula unit, and the values are for another. Spins are parallel out to 4.16 Å, and opposed in all of the Am–Am pairs at 6.68 Å and in none at 7.20 Å. The spins form alternating (001) layers, 6.7 Å apart.", "This is the lowest state found from seven collinear starts. The list's distances and energies, per Am, are from rougher runs with fewer k-points, on the structure relaxed from parallel spins. With the full k-points, and relaxed only where that promised a gain, this state lies 1.3 meV per Am below parallel spins. Relaxing this order promised next to no gain, so its structure is the one to which the parallel start relaxed. The list leaves out further states, from +99 up."]}}